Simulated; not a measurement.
{"material": "amorphous Ga₀.₉Y₀.₁O₁.₂₉N₀.₁₄ on GaN", "family": "amorphous insulators on GaN and silicon carbide", "design": {"channel": "GaN", "host": "Ga", "guest": "Y", "share": 0.1, "nitrogen": 0.1}, "what": "band alignment of amorphous Ga₀.₉Y₀.₁O₁.₂₉N₀.₁₄ on GaN(0001)", "method": "The line-up is the mean of 10 stacks in r²SCAN, and the insulator's edges are the median of 6 vibrating cells in dielectric-dependent PBE0. All were quenched with the learned potential PET-MAD. The channel's edges are HSE06's, with spin–orbit coupling. The code is our DFT code, but for the channel's lattice and spin–orbit shift and the permittivity, which are VASP's. The interfaces are abrupt, with no interlayer. A stack has a gap if r²SCAN gives it over 0.3 eV at its one k-point. The others are averaged in, and the barriers are unsound if they are the majority. The optical permittivity is from r²SCAN in VASP.", "check_against_measurements": {"summary": "Barriers for holes were compared with 18 photoemission values from three groups, mostly of simple oxides on GaN. A change of insulator within one group's values was 0.63 eV off, against 1.03 eV for predicting no change, but among the metal oxides alone it was hardly better than predicting no change. Barriers for electrons failed the same check (1.6 eV off, no better than no change), and oxynitrides, the interface's own dipole and the other properties are unchecked.", "properties": {"barrier for holes": {"bar": "missed, with an error in a change of 0.63 eV, where 0.5 was allowed and predicting no change gives 1.03", "least_change_taken_as_resolved": "0.65 eV"}}, "failed": {"barrier for electrons": "an error in a change of 1.63 eV, against a bar of 0.50 and 1.60 for predicting no change"}}, "known_limit": "Against 12 measured cases on GaN and SiC, ten of this method's conduction edges were within about 0.8 eV, as often high as low. MgO's was about 3 eV too low, and that of an oxide of Al and Ti 1.5 eV too high. So a change in the barrier for electrons between insulators was no better than predicting none.", "caveats": ["By our own rule, a cell is partly crystallised if its cations' strongest Bragg peak is over half a perfect crystal's. Glassy ones have 0.15 to 0.4 of it, and some lie between.", "The hybrid's gaps of these glasses can miss those of real films by about 2 eV either way. Silica's is 9.9 eV against a measured 8.9 (Afanas'ev and Stesmans, 2000), and MgO's barriers on GaN are 2.3 eV for holes and 0.1 for electrons, against a measured 1.2 and 2.8 (Supardan and colleagues, 2019)."], "against_photoemission": "This very pair wasn't compared. In the check's Ga₂O₃ on GaN, the insulator's conduction edge over the channel's valence edge is 0.38 eV below one group's measured value, and the barrier for holes is within 0.1 eV of one group's measured value. Nitrogen moves the valence edge, and this design may miss by another amount.", "percent_of_stacks_with_a_gap": 100.0, "channel_gap_ev": 3.154, "values": {"electron_barrier_ev": 0.539, "hole_barrier_ev": 0.757, "insulator_gap_ev": 4.45, "density_g_cm3": 5.117, "optical_permittivity": 3.684}, "standard_errors_of_sampling": {"electron_barrier_ev": 0.105, "hole_barrier_ev": 0.123, "insulator_gap_ev": 0.095, "density_g_cm3": 0.01, "optical_permittivity": 0.013}, "partly_crystallised_but_counted_with_the_rest": {"stacks": "0 of 10", "cells_of_the_glass": "0 of 6"}, "definitions": "The barrier for holes is the channel's valence edge less the insulator's, and that for electrons is the insulator's conduction edge less the channel's. By our own rule, the glass's valence edge passes over one filled level for every 20 anions, which in oxides usually puts it 0.2 to 0.7 eV under the highest, and with nitrogen can put it further. Its conduction edge passes over up to as many empty levels that are spread over fewer than ten atoms.", "run_times": ["r²SCAN and HSE06 on the channel's crystal in our DFT code (4 atoms): 11 s on 16 vCPUs (Intel Xeon).", "melt, quench and vibrations of the glass with PET-MAD, 6 runs (119 atoms): 2,063 to 3,114 s each on 4 vCPUs (AMD EPYC).", "r²SCAN relaxation of the glass in our DFT code, 6 runs (119 atoms): 244 to 648 s each on 16 vCPUs (Intel Xeon).", "levels of the glass in our DFT code, once with HSE06 and twice with dielectric-dependent PBE0, 6 runs (119 atoms): 579 to 1,473 s each on 16 vCPUs (Intel Xeon).", "melt and quench of the insulator on the channel with PET-MAD, 10 runs (303 atoms): 1,064 to 2,178 s each on 16 vCPUs (AMD EPYC).", "r²SCAN relaxation of the stack in our DFT code, 10 runs (393 atoms): 365 to 1,041 s each on 16 vCPUs (Intel Xeon)."]}